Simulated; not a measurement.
{"formula": "Ag3OsI2F6", "space_group": "C2/m", "property": "orbital make-up of the electronic states", "method": {"name": "r²SCAN, with Löwdin's projections of the states", "program": "our DFT code", "known_error": "In our tests on 61 crystals, our DFT code and VASP agreed within 0.05 eV on a centre and 1 point on a share nine times in ten, but another choice of orbitals often changes a share by 10 to 60% of itself, and typically moves a centre by 0.1 eV, or by 0.3 for an early metal's d and 0.7 for a metal's p."}, "notes": ["Our DFT code projects the states on free atoms' orbitals, made orthogonal by Löwdin's method, and our own script averages over energy, so counts and shares are approximate.", "A shell's centre is the mean energy of the middle 80% of its filled states, over all its element's atoms, and its marks are the means around their 10% and 90% points. Its count includes its share of the bonds, so a formally empty shell has one too.", "What a shell has below the lowest energy that is counted, as in the 2s bands of N, O and F, is left out, so its count can be short.", "Energies are from the valence-band top, and states are counted down to −12 eV. A shell may have gaps between its marks, so its centre is a mean and needn't be a level. Weight in a distant band can pull a mark far out, and the centre too.", "The shares of the highest filled and the lowest empty state are means over any states that are degenerate with them. Those within 0.3 eV can differ, since a flatter band nearby can outweigh that state.", "The rest of the states lies in shells that aren't named, such as most elements' outer s, or in no orbital, as between the atoms. Most metals' empty p shells aren't projected on, so their neighbours' counts and shares take in part of that weight.", "These states are calculated without spin–orbit coupling, which would split I 5p and Os 5d.", "The remaining notes are on the crystal's structure and ground state.", "With spin–orbit coupling a gap in r²SCAN is usually too narrow, so it needn't be nearer the real one than the gap without.", "The magnetic orders were compared without spin–orbit coupling, which is strong on Os, and can change which is lowest.", "r²SCAN can choose the wrong magnetic order, or give one to a crystal that really has none."], "caution": "The crystal's structure or ground state is in some doubt; see the notes after the results.", "structure": {"cell": {"a": 14.021, "b": 7.342, "c": 4.836, "beta": 92.29}, "sites": [["Ag", "2a", 0, 0, 0], ["Ag", "4f", 0.25, 0.25, 0.5], ["Os", "2d", 0, 0.5, 0.5], ["I", "4i", 0.1899, 0, 0.12], ["F", "4i", 0.3888, 0, 0.7091], ["F", "8j", 0.0571, 0.3152, 0.7239]], "relaxed_in": "r²SCAN", "starting_structure": "a calculated one from the Alexandria database"}, "values": {"filled_shells": {"Ag 4d": {"electrons_per_atom": 9.9, "centre_eV": -2.46, "lower_mark_eV": -3.7, "upper_mark_eV": -1.4}, "Os 5d": {"electrons_per_atom": 5.0, "centre_eV": -5.26, "lower_mark_eV": -7.8, "upper_mark_eV": -1.0}, "I 5p": {"electrons_per_atom": 5.3, "centre_eV": -2.23, "lower_mark_eV": -4.3, "upper_mark_eV": -0.6}, "F 2p": {"electrons_per_atom": 5.5, "centre_eV": -5.02, "lower_mark_eV": -7.4, "upper_mark_eV": -3.3}}, "shares_within_0.3_eV_of_the_valence_band_top_percent": {"I 5p": 49, "Ag 4d": 34, "F 2p": 3, "Os 5d": 2, "the rest": 11}, "shares_within_0.3_eV_of_the_conduction_band_bottom_percent": {"Os 5d": 69, "F 2p": 27, "I 5p": 1, "Ag 4d": 1, "the rest": 2}, "shares_of_the_highest_filled_state_percent": {"I 5p": 48, "Ag 4d": 36, "F 2p": 2, "the rest": 13}, "shares_of_the_lowest_empty_state_percent": {"Os 5d": 68, "F 2p": 26, "I 5p": 1, "Ag 4d": 1, "the rest": 3}}, "ground_state": {"method": "r²SCAN", "program": "our DFT code", "energy_above_hull_meV_per_atom": 0, "magnetic_order": "antiferromagnetic"}, "notes_on_the_results": {"notes": ["The remaining notes are on the crystal's structure and ground state.", "The ground state's band edges weren't searched for again with spin–orbit coupling, so its gap with that may be too wide.", "Without a U, the gap in r²SCAN of a compound with moments on an open d shell can be several times too narrow."]}, "run_times": {"this_property": ["Our DFT code, r²SCAN single point with density of states (24 atoms, 5×5×5 k-mesh, 10×10×10 k-mesh for the density of states, spin-polarised): 4.8 min on 16 vCPUs (Intel Xeon)."]}}